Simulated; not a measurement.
{"formula": "Hf3InC", "space_group": "Cmcm", "property": "relaxed structure and formation energy", "method": {"name": "r²SCAN", "program": "dft", "known_error": "On alloys and other crystals with few anions or none in our tests, it missed measured formation enthalpies by 0.05 eV per atom and volumes by 1.5% on average. Its competing phases and elements may have used any of our builds. Put on one zero, their energies agreed within 0.13 meV per atom in nine of ten, but about one magnetic run in fifty ended in another state."}, "notes": ["A learned potential took the relaxation's first steps, and DFT finished it. No distortion of lower symmetry was looked for, except any that an order of spins or orbitals brings, so the crystal may be unstable against one.", "The values with spin–orbit coupling rest on a further run, with no atom moved. All the others leave it out.", "The hull is built from a list of measured and predicted phases of these elements, in the same method. Most of those were relaxed by a learned potential and then loosely by DFT, which in a few left the potential's cell as it was.", "In our tests the cohesive energies of 22 transition metals missed by 0.4 eV per atom on average, and a compound carries its elements' errors in proportion.", "The states at the Fermi level are averaged over about 0.1 eV.", "A label such as Hf1 counts that element's sites, in the structure's order."], "values": {"formation_energy_eV_per_atom": -0.64, "energy_above_hull_meV_per_atom": 16, "cohesive_energy_eV_per_atom": 6.46, "band_gap_eV": 0.0, "states_at_fermi_level_per_eV_per_atom": 0.5, "unenhanced_sommerfeld_coefficient_mJ_per_K2_per_mol_of_atoms": 1.18, "density_g_per_cm3": 12.05, "volume_Å3_per_atom": 18.26, "magnetic_order": "none", "formation_energy_with_spin_orbit_eV_per_atom": -0.644, "band_gap_with_spin_orbit_eV": 0.0, "states_at_fermi_level_with_spin_orbit_per_eV_per_atom": 0.51, "dimensions_of_bonding": 3, "is_polar": false, "nearest_neighbours_Å": {"Hf–C": 2.26, "Hf–In": 2.99}, "neighbours": {"Hf1": "2 C at 2.32 Å (161° apart), 3 In (2 at 3.04 and 1 at 3.37 Å) and 10 Hf (4 at 3.18, 4 at 3.31 and 2 at 3.37 Å)", "Hf2": "2 C at 2.26 Å (96° apart), 3 In (2 at 2.99 and 1 at 3.01 Å) and 9 Hf at 3.01 to 3.48 Å", "In": "9 Hf at 2.99 to 3.37 Å and 2 In at 3.37 Å", "C": "6 Hf (4 at 2.26 and 2 at 2.32 Å) [CHf₆ octahedron, angles 84 to 96°]"}, "lowest_mixture_of_other_formulas": [{"formula": "Hf2InC", "space_group": "P6_3/mmc", "share_of_atoms": 0.8, "formation_energy_eV_per_atom": -0.819, "structure_is_from": "the Materials Project"}, {"formula": "Hf", "share_of_atoms": 0.2}], "energy_above_that_mixture_meV_per_atom": 16}, "structure": {"cell": {"a": 3.372, "b": 11.815, "c": 9.165}, "sites": [["Hf", "4c", 0, 0.0331, 0.25], ["Hf", "8f", 0, 0.3757, 0.0373], ["In", "4c", 0, 0.7475, 0.25], ["C", "4a", 0, 0, 0]], "relaxed_in": "r²SCAN", "before_relaxation": {"source": "a calculated one from the Alexandria database", "space_group": "Cmcm", "cell": {"a": 3.377, "b": 11.918, "c": 9.202}, "sites": [["Hf", "4c", 0, 0.0313, 0.25], ["Hf", "8f", 0, 0.3766, 0.0371], ["In", "4c", 0, 0.7468, 0.25], ["C", "4a", 0, 0, 0]]}}, "notes_on_the_results": {"notes": ["The formation energy is relative to hcp Hf, tetragonal In and graphite.", "Another structure of this formula, one built by analogy with a form of Ti₃InC, in space group Pm-3m, lies 95 meV per atom above the crystal.", "No lower state came from starting with parallel or opposed spins."]}, "run_times": {"relaxation_and_ground_state": ["The learned potential PET-MAD, first guess at the structure, which DFT may not use (10 atoms): 13 s on 4 vCPUs (AMD EPYC).", "r²SCAN single point, 9 runs (10 atoms): from 22 s (192 k-points, light settings) to 1.8 min (180 k-points, spin-polarised, light settings) on 4 vCPUs (Intel Xeon), summing to 8.2 min.", "r²SCAN single point, 3 runs (spin-polarised, light settings): from 7 s (10 atoms, 180 k-points) to 32 s (20 atoms, 96 k-points) on 16 vCPUs, summing to 67 s.", "r²SCAN relaxation, 2 runs (10 atoms): 17 s (192 k-points, 6 steps) and 25 s (576 k-points, 4 steps) on 16 vCPUs (Intel Xeon).", "r²SCAN single point with band energies (10 atoms, 288 k-points, bands at 242 k-points): 33 s on 16 vCPUs (Intel Xeon).", "r²SCAN single point with density of states (10 atoms, 108 k-points, 864-point k-mesh for the density of states): 10 s on 16 vCPUs (AMD EPYC).", "r²SCAN+SOC single point with density of states (10 atoms, 108 k-points, 864-point k-mesh for the density of states): 24 s on 16 vCPUs (AMD EPYC).", "Together these used 80 vCPU-minutes."]}}